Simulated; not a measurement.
{"formula": "Al2W3O12", "space_group": "Pbcn", "property": "the electronic and static permittivities, Born charges and optical vibrations at Γ", "method": {"name": "the dielectric response, starting from the crystal as relaxed in BLYP", "program": "our DFT code", "run_in": "BLYP", "as_run": ["Our DFT code calculated the response to a field and the vibrations at Γ by perturbation theory in BLYP, for the relaxed crystal."], "by_quantity": ["birefringence: BLYP, of the electrons alone, at long wavelengths; in size", "refractive index: BLYP, of the electrons alone, at long wavelengths"], "in_general": "Perturbation theory gives the electronic permittivity and, except in most magnets, the Born charges. Where it can't take the ground state's functional, another stands in. Harmonic vibrations give the ions' part. Against measurements, r²SCAN's electronic permittivity was typically 5% off (HSE06's 2%), at worst 31% high or 66% low, and the top frequency 3%. Across 120 crystals, r²SCAN's static permittivity was typically 4% off below 20, and 21% above. Our DFT code gives the electrons' response and force constants. A repeat uses VASP. Our own scripts take slopes where runs give only forces or Berry phases, impose symmetry and sum rules, find the modes, and apply Gonze and Lee's formulas."}, "notes": ["Our DFT code calculated the response to a field and the vibrations at Γ by perturbation theory in BLYP, for the relaxed crystal."], "values": {"electronic_permittivity": 2.9, "static_permittivity": 6.3, "refractive_index": 1.702, "birefringence": 0.019, "lowest_optical_vibration_at_Γ_in_cm⁻¹": 52, "highest_vibration_at_Γ_without_the_longitudinal_shift_in_cm⁻¹": 1002, "highest_vibration_at_Γ_with_the_longitudinal_shift_in_cm⁻¹": 1002}, "structure": {"cell": {"a": 12.972, "b": 9.247, "c": 9.32}, "sites": [["Al", "8d", 0.1177, 0.2502, 0.0314], ["W", "4c", 0, 0.5278, 0.25], ["W", "8d", 0.1442, 0.109, 0.3871], ["O", "8d", 0.0237, 0.1864, 0.4402], ["O", "8d", 0.0712, 0.3601, 0.8713], ["O", "8d", 0.0887, 0.415, 0.1532], ["O", "8d", 0.1398, 0.0829, 0.915], ["O", "8d", 0.1608, 0.1451, 0.1989], ["O", "8d", 0.2461, 0.1871, 0.4924]], "relaxed_in": "BLYP", "starting_structure": "a calculated one from the Materials Project"}, "notes_on_the_results": {"notes": ["Electronic permittivity ε∞, with the ions held: 2.87 along a, 2.93 along b and 2.90 along c, with a mean of 2.90. Well below the gap and above the vibrations, the mean gives a refractive index of 1.702, and the birefringence is 0.019.", "Born charges in e, as means over directions, with their range over an element's sites: Al +4.39, W +3.47 to +3.57, O −1.74 to −1.53.", "Static permittivity, with the ions free and the cell held: 6.19 along a, 6.44 along b and 6.35 along c, with a mean of 6.33. Of the 3.43 that the ions add to the mean, 0.65 comes from the vibration at 383 cm⁻¹ (kinetic energy 71% Al and 28% O), 0.33 from that at 386 cm⁻¹ (60% O and 39% Al) and 0.29 from that at 370 cm⁻¹ (79% O and 14% Al). The lowest vibration that adds 0.1 or more is at 345 cm⁻¹ (84% O and 12% W), and adds 0.13. The polar vibrations' mean frequency, weighted by what each adds and taken over inverse squares, is 368 cm⁻¹. That leaves out those under 122 cm⁻¹, which together add only 0.10.", "Optical vibrations at Γ, without the longitudinal shift, run from 52 to 1002 cm⁻¹, and number 201. The lowest one's kinetic energy is 76% O and 24% W, and the highest one's 100% O. With the field that a long polar wave brings, the polar vibrations reach 998 cm⁻¹ at most, so the highest frequency is still the 1002 of one that isn't polar."]}, "run_times": {"this_calculation": ["Our DFT code, BLYP DFPT Γ-point phonons, permittivity and Born charges with their ground state (68 atoms, 8 k-points, further k-points of its own for the field's response): 3.5 min on 16 vCPUs (AMD EPYC)."]}}